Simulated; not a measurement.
{"formula": "ZrTi4In", "space_group": "Cmmm", "property": "magnetic ground state among collinear orders", "method": {"name": "r²SCAN", "program": "dft", "known_error": "On metals with no moment on V to Ni or in an f shell in our tests, it told rightly whether a magnet has a net moment or is an antiferromagnet in 4 of 7, gave moments to 7 of 18 that have no magnetic order, and made weak magnets' moments several times too large. Its competing phases and elements may have used any of our builds. Put on one zero, their energies agreed within 0.13 meV per atom in nine of ten, but about one magnetic run in fifty ended in another state."}, "notes": ["The moments are spins alone, and a site's is that within a sphere whose radius is about 0.4 of its atom's shortest bond.", "A label such as Ti1 counts that element's sites, in the structure's order.", "r²SCAN can give a metal moments that are too large, or that the real one lacks, and can choose the wrong order."], "caution": "Some of these results are doubtful; see the notes after them.", "structure": {"cell": {"a": 4.355, "b": 12.298, "c": 4.246}, "sites": [["Zr", "2a", 0, 0, 0], ["Ti", "4i", 0, 0.3221, 0], ["Ti", "4j", 0, 0.1723, 0.5], ["In", "2c", 0.5, 0, 0.5]], "relaxed_in": "r²SCAN", "starting_structure": "a calculated one from the Alexandria database"}, "values": {"magnetic_order": "antiferromagnetic", "kind_of_order_is_decided_in_this_method": true, "net_moment_μB_per_formula_unit": 0.0, "site_moments_μB": {"Ti1": [0.43, -0.43], "Ti2": [0.59, -0.59]}, "list_of_orders": [{"order": "the ground state's order (spins opposed in all of the Ti1–Ti1 pairs at 2.81 Å, none of the Ti1–Ti2 pairs at 2.81 Å, all of the Ti2–Ti2 pairs at 2.90 Å and 1/3 at 4.24 Å)", "energy_meV_per_magnetic_atom": -9.0}, {"order": "spins opposed in none of the Ti1–Ti1 pairs at 2.81 Å, all of the Ti1–Ti2 pairs at 2.81 Å, none of the Ti2–Ti2 pairs at 2.90 Å and 1/3 at 4.24 Å", "energy_meV_per_magnetic_atom": -3.7}, {"order": "parallel spins on Ti2 with Ti1 opposed (0.2 μB on only half of the Ti)", "energy_meV_per_magnetic_atom": 0}]}, "ground_state": {"method": "r²SCAN", "program": "dft", "energy_above_hull_meV_per_atom": 35}, "notes_on_the_results": {"notes": ["By their coarse meshes of k-points, the list's energies can be several meV off.", "Spins are opposed in all of the Ti1–Ti1 pairs at 2.81 Å and in none of the Ti1–Ti2 pairs at 2.81 Å.", "This is the lowest state found from 18 collinear starts. The list's distances and energies, per Ti, are from rougher runs with fewer k-points, on one structure close to the final one. With the two compared states relaxed and with the full k-points, this state lies 7.5 meV per Ti below the state without moments. The list leaves out further states, from +0.3 up."]}}